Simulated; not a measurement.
{"formula": "RbPbYO3", "space_group": "P2_1/m", "property": "spin–orbit splittings at the band edges", "method": {"name": "r²SCAN with spin–orbit coupling", "program": "dft", "known_error": "In our tests on 11 semiconductors with no atom heavier than tellurium, r²SCAN's split-off energies were typically 5% under the measured ones (in Carrier and Wei, arXiv:cond-mat/0403409), while its gaps are usually too narrow, and its spin splittings have had only one test against measurement (Sakano et al., arXiv:1205.3005)."}, "notes": ["The bands, and so the gap, were made self-consistent with spin–orbit coupling, with no atom moved.", "The crystal has an inversion, which with time reversal keeps every level twofold, so no band's spins are split.", "Coordinates of k are in the reciprocal axes of the conventional cell.", "The remaining notes are on the crystal's structure and ground state.", "The gap in r²SCAN+rVV10 is typically 20 to 30% too narrow, by our tests.", "With spin–orbit coupling a gap in r²SCAN+rVV10 is usually too narrow, so it needn't be nearer the real one than the gap without."], "structure": {"cell": {"a": 7.021, "b": 3.496, "c": 8.876, "beta": 92.68}, "sites": [["Rb", "2e", 0.0953, 0.25, 0.177], ["Pb", "2e", 0.7398, 0.25, 0.469], ["Y", "2e", 0.419, 0.25, 0.8444], ["O", "2e", 0.1608, 0.25, 0.6776], ["O", "2e", 0.4885, 0.25, 0.3061], ["O", "2e", 0.6769, 0.25, 0.0101]], "relaxed_in": "r²SCAN+rVV10", "starting_structure": "a calculated one from the Alexandria database"}, "values": {"r²SCAN_gap_without_the_coupling_eV": 3.23, "r²SCAN_gap_with_the_coupling_eV": 3.11, "valence_top_at": "zone-boundary point k = (0, 0, 0.5)", "conduction_bottom_at": "Γ", "valence_spin_splitting_meV": 0, "valence_spin_splitting_coefficient_α_eV_Å": 0, "conduction_spin_splitting_meV": 0, "conduction_spin_splitting_coefficient_α_eV_Å": 0}, "ground_state": {"method": "r²SCAN+rVV10", "program": "dft", "energy_above_hull_meV_per_atom": 40, "magnetic_order": "none"}, "notes_on_the_results": {"notes": ["Without the coupling, neither edge is a threefold level that lies clear of the other bands, so no split-off energy is given."]}, "run_times": {"this_property": ["r²SCAN single point, 2 runs (12 atoms): 12 s (40 k-points) and 23 s (168 k-points) on 4 vCPUs (Intel Xeon).", "r²SCAN single point with band energies (12 atoms, 40 k-points, bands at 93 k-points): 14 s on 16 vCPUs (Intel Xeon).", "r²SCAN single point with band energies, 2 runs (12 atoms, 40 k-points, bands at 27 k-points): 26 to 27 s each on 4 vCPUs (Intel Xeon).", "r²SCAN+SOC single point with band energies (12 atoms, 40 k-points, with a search for the band edges over many further k-points): 11 s on 16 vCPUs (Intel Xeon).", "Together these used 13 vCPU-minutes."]}}